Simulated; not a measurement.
{"formula": "BiAsSe3", "space_group": "P2_1/m", "property": "Seebeck coefficient against doping and temperature", "of": {"carriers": "holes"}, "method": {"name": "Boltzmann equation at a constant relaxation time, on HSE06's bands with spin–orbit coupling, as our own script fitted them to its levels and r²SCAN's", "program": "The DFT code and BoltzTraP2 26.3.1", "known_error": "In our tests on 16 doped crystals with gaps under 1 eV in r²SCAN, it missed 66 measured coefficients by 20 μV/K in the median, and nine in ten by under 70. Our checks add no k-points between the lines that a note describes, so a value can occasionally be off by several times what they show, above all where many bands cross near an edge, as in a supercell."}, "notes": ["Each mass is that of one parabolic band with as many holes and the same conductivity or Seebeck coefficient. Those are of the holes alone, and count the undoped crystal's own among them.", "The values without an axis are for grains of all orientations side by side. In so low a symmetry the axes are the conductivity's principal ones, which are found anew at each doping and temperature.", "While one sign of carrier conducts, the coefficient depends on how the relaxation time changes with energy, and not on its length. The second set of values has scattering in proportion to the density of states, which in doped crystals missed measurements by more, nearly always falling short, and sometimes had the wrong sign.", "Doping only moves the Fermi level in the static crystal's bands, which is crude at 10²¹ per cm³. Phonon drag and polarons are left out, and whether the crystal can be so doped or so heated isn't calculated.", "The remaining notes are on the crystal's structure and ground state.", "The ground state's two gaps alone don't show whether spin–orbit coupling has inverted the bands.", "Without spin–orbit coupling, the gap in r²SCAN+rVV10 of a compound of Pb, Bi or Po can be far wider than the real one, as it is in PbTe and Bi₂Te₃.", "With spin–orbit coupling a gap in r²SCAN+rVV10 is usually too narrow, unless the bands are inverted, so it needn't be nearer the real one than the gap without."], "caution": "Some of these results are doubtful; see the notes after them.", "values": {"net_doping_per_cm3": [1e+18, 1e+19, 1e+20, 1e+21], "seebeck_coefficient_microvolt_per_K": {"300 K": [415, 224, 76, 37], "600 K": [148, 304, 160, 71], "900 K": [55, 162, 220, 100]}, "seebeck_coefficient_with_scattering_by_density_of_states_microvolt_per_K": {"300 K": [360, 175, 36, -7], "600 K": [66, 227, 78, -14], "900 K": [19, 91, 117, -4]}, "seebeck_coefficient_by_axis_microvolt_per_K": {"best conducting": {"300 K": [415, 223, 68, 36], "600 K": [97, 308, 173, 73], "900 K": [48, 159, 232, 104]}, "second": {"300 K": [416, 227, 82, 34], "600 K": [278, 302, 141, 62], "900 K": [159, 235, 201, 89]}, "third": {"300 K": [410, 222, 84, 44], "600 K": [19, 298, 172, 80], "900 K": [-82, 37, 226, 108]}}, "conductivity_over_relaxation_time_1e18_per_ohm_m_s": {"300 K": [0.086, 0.84, 7.0, 43], "600 K": [0.24, 0.74, 6.3, 38], "900 K": [1.1, 1.3, 5.2, 33]}, "conductivity_over_relaxation_time_by_axis_1e18_per_ohm_m_s": {"best conducting": {"300 K": [0.12, 1.1, 9.1, 69], "600 K": [0.34, 0.98, 8.5, 60], "900 K": [1.6, 1.8, 7.4, 52]}, "second": {"300 K": [0.11, 1.0, 9.0, 39], "600 K": [0.25, 0.94, 7.6, 35], "900 K": [1.0, 1.3, 5.9, 31]}, "third": {"300 K": [0.036, 0.34, 2.9, 21], "600 K": [0.12, 0.31, 2.7, 19], "900 K": [0.69, 0.69, 2.4, 17]}}, "undoped_seebeck_coefficient_microvolt_per_K": {"300 K": -18, "600 K": 43, "900 K": 40}, "undoped_seebeck_coefficient_with_scattering_by_density_of_states_microvolt_per_K": {"300 K": -223, "600 K": -17, "900 K": 10}, "undoped_seebeck_coefficient_by_axis_microvolt_per_K": {"best conducting": {"300 K": -173, "600 K": -12, "900 K": 33}, "second": {"300 K": 226, "600 K": 211, "900 K": 145}, "third": {"300 K": 19, "600 K": -105, "900 K": -93}}, "undoped_conductivity_over_relaxation_time_1e18_per_ohm_m_s": {"300 K": 0.0044, "600 K": 0.22, "900 K": 1.1}, "undoped_conductivity_over_relaxation_time_by_axis_1e18_per_ohm_m_s": {"best conducting": {"300 K": 0.0073, "600 K": 0.34, "900 K": 1.6}, "second": {"300 K": 0.0043, "600 K": 0.21, "900 K": 1.0}, "third": {"300 K": 0.0017, "600 K": 0.12, "900 K": 0.7}}, "undoped_carriers_of_each_sign_per_cm3": {"300 K": 2.4e+16, "600 K": 1.7e+18, "900 K": 1.1e+19}, "fermi_level_below_the_valence_band_top_eV": {"300 K": [-0.06, 0.01, 0.12, 0.35], "600 K": [-0.14, -0.06, 0.09, 0.33], "900 K": [-0.15, -0.12, 0.04, 0.3]}, "conductivity_mass_in_electron_masses": {"300 K": [0.33, 0.34, 0.4, 0.66], "600 K": [0.39, 0.4, 0.45, 0.74], "900 K": [0.5, 0.5, 0.55, 0.85]}, "seebeck_mass_in_electron_masses": {"300 K": [0.55, 0.55, 0.57, 1.2], "600 K": [0.62, 0.63, 0.72, 1.2], "900 K": [0.79, 0.8, 0.87, 1.2]}, "highest_power_factor_over_relaxation_time_1e10_W_per_m_K2_s": {"300 K": 8.8, "600 K": 23, "900 K": 36}, "doping_at_that_power_factor_per_cm3": {"300 K": 5e+20, "600 K": 5e+20, "900 K": 5e+20}, "seebeck_coefficient_at_that_power_factor_microvolt_per_K": {"300 K": 60, "600 K": 99, "900 K": 131}, "with_a_coefficient_of_at_least_100_microvolt_per_K": {"highest_power_factor_over_relaxation_time_1e10_W_per_m_K2_s": {"300 K": 4.9, "600 K": 23}, "doping_at_that_power_factor_per_cm3": {"300 K": 3e+19, "600 K": 5e+20}, "seebeck_coefficient_at_that_power_factor_microvolt_per_K": {"300 K": 148, "600 K": 100}}, "gap_of_these_bands_eV": 0.3}, "structure": {"cell": {"a": 6.305, "b": 3.93, "c": 10.842, "beta": 96.2}, "sites": [["Bi", "2e", 0.1861, 0.25, 0.1335], ["As", "2e", 0.2596, 0.25, 0.4812], ["Se", "2e", 0.577, 0.25, 0.3692], ["Se", "2e", 0.7568, 0.25, 0.055], ["Se", "2e", 0.9303, 0.25, 0.6738]], "relaxed_in": "r²SCAN+rVV10", "starting_structure": "a calculated one from the Alexandria database"}, "ground_state": {"method": "r²SCAN+rVV10", "program": "dft", "energy_above_hull_meV_per_atom": 66, "magnetic_order": "none"}, "notes_on_the_results": {"notes": ["The bands are r²SCAN's, corrected by a fit to HSE06's own levels at 38 k-points. Near the edges the fit misses a point that is left out of it by about 3 meV, on average.", "The bands have a gap of 0.30 eV, against a gap of 0.16 eV in r²SCAN with spin–orbit coupling. HSE06 was made self-consistent on a thin k-mesh, which can widen a narrow gap by about 0.05 eV.", "Within 0.3 eV of their top, the valence bands have maxima at a point near k = (0.17, 0, −0.03) (2 valleys) and at a point near k = (0.07, 0.15, 0.47) (2 valleys, 0.23 eV lower). Here k is in the reciprocal axes of the conventional cell. Valleys with a barrier of under 15 meV between them count as one. Where two bands cross, the interpolation can make the crossing look like a valley.", "The sums count the calculated bands' states within 1.2 eV of the band edges, with BoltzTraP2's limit on the Fermi function's argument (fd._FD_XMAX) set to 60. For the second set, our script finds the mean squared velocity at each energy in bins of 0.005 meV, on up to eight randomly shifted k-meshes.", "BoltzTraP2 interpolated the bands from 1,292 k-points that symmetry leaves distinct, and misses further points near the edges by about 1 meV. The crystal's lattice planes lie up to 10.8 Å apart, so each k-point near a band edge was put on a line of 12 across the zone, at right angles to those planes. As a check, the sums were repeated with lines of half as many, and with a Fourier series that is smoother from one line to the next, and on a coarser mesh of the interpolated bands, each time with other random shifts. That changes the given tables of Seebeck coefficients and conductivities by 3% or less, with a coefficient's size taken as at least 86 μV/K and at most 500.", "The undoped crystal's own electrons and holes change the coefficient by 10 μV/K or more up to 10¹⁹ per cm³ at 600 K and up to 10¹⁹ at 900 K, and the second set's often at heavier doping and lower temperature too. Those values hang on the gap, and on giving electrons and holes the same relaxation time.", "The undoped values hang on the gap, and the coefficient above all on the assumption that electrons and holes have the same relaxation time. At 600 K the two sets disagree even in its sign, so the bands alone don't settle it. At 300 K they hold only for a perfect crystal, since a real one's defects can outnumber so few carriers.", "The highest power factor is sought among the dopings of 10¹⁷ to 10²¹ per cm³ that give the coefficient the carriers' own sign, and leave the Fermi level within 0.5 eV of the gap. At 300 and 600 K its coefficient is under 100 μV/K in size, so the carriers' own conduction of heat would leave a poor thermoelectric."]}, "run_times": {"this_property": ["r²SCAN single point, 2 runs (10 atoms): 9 s (36 k-points) and 19 s (150 k-points) on 4 vCPUs (AMD EPYC).", "r²SCAN single point with band energies (10 atoms, 80 k-points, bands at 144 k-points): 12 s on 16 vCPUs (AMD EPYC).", "r²SCAN single point with band energies (10 atoms, 80 k-points, bands at 42 k-points): 21 s on 4 vCPUs (AMD EPYC).", "r²SCAN+SOC single point with band energies, 10 runs (10 atoms, 72 k-points): from 14 s (bands at 8 k-points) to 74 s (bands at 78 k-points) on 16 vCPUs (Intel Xeon), summing to 6.6 min.", "Gaussian-process model of a hybrid's correction to the bands, 3 runs: 1 to 2 s each on 4 vCPUs (AMD EPYC), summing to 4 s.", "HSE06+SOC single point with band energies, 3 runs (10 atoms, 18 k-points, light settings): from 2.4 min (bands at 9 k-points) to 3.0 min (bands at 12 k-points) on 16 vCPUs (Intel Xeon), summing to 8.4 min.", "r²SCAN+SOC single point with band energies, 10 runs (10 atoms, 72 k-points): from 82 s to 2.0 min (both of those: bands at 88 k-points) on 16 vCPUs (Intel Xeon), summing to 16 min.", "BoltzTraP2, band interpolation and Boltzmann transport, 4 runs (10 atoms, 6 bands): from 28 s to 70 s (both of those: 1,292 irreducible k-points) on 4 vCPUs, summing to 3.4 min.", "BoltzTraP2, band interpolation and search for valleys (10 atoms, 6 bands, 417 irreducible k-points): 15 s on 4 vCPUs (AMD EPYC).", "Together these used 8.5 vCPU-hours."]}}